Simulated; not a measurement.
{"formula": "BiAl2Se4", "space_group": "P4/nnc", "property": "Seebeck coefficient against doping and temperature", "of": {"carriers": "holes"}, "method": {"name": "Boltzmann equation at a constant relaxation time, on r²SCAN's bands with spin–orbit coupling and without rVV10", "program": "The DFT code and BoltzTraP2 26.3.1", "known_error": "In our only tests with gaps over 1 eV in r²SCAN, on three oxides and TiCoSb, whose gaps reach 2.2 eV, it fell short of all 14 measured coefficients, typically by a third. Our checks add no k-points between the lines that a note describes, so a value can occasionally be off by several times what they show, above all where many bands cross near an edge, as in a supercell."}, "notes": ["Each mass is that of one parabolic band with as many holes and the same conductivity or Seebeck coefficient.", "The values without an axis are for grains of all orientations side by side.", "While one sign of carrier conducts, the coefficient depends on how the relaxation time changes with energy, and not on its length. The second set of values has scattering in proportion to the density of states, which in doped crystals missed measurements by more, nearly always falling short, and sometimes had the wrong sign.", "Doping only moves the Fermi level in the static crystal's bands, which is crude at 10²¹ per cm³. Phonon drag and polarons are left out, and whether the crystal can be so doped or so heated isn't calculated.", "The remaining notes are on the crystal's structure and ground state.", "Without spin–orbit coupling, the gap in r²SCAN+rVV10 of a compound of Pb, Bi or Po can be far wider than the real one, as it is in PbTe and Bi₂Te₃.", "With spin–orbit coupling a gap in r²SCAN+rVV10 is usually too narrow, so it needn't be nearer the real one than the gap without."], "caution": "Some of these results are doubtful; see the notes after them.", "values": {"net_doping_per_cm3": [1e+18, 1e+19, 1e+20, 1e+21], "seebeck_coefficient_microvolt_per_K": {"300 K": [717, 519, 322, 132], "600 K": [775, 577, 378, 180], "900 K": [799, 601, 403, 202]}, "seebeck_coefficient_with_scattering_by_density_of_states_microvolt_per_K": {"300 K": [655, 457, 265, 112], "600 K": [762, 564, 367, 181], "900 K": [803, 606, 408, 213]}, "seebeck_coefficient_by_axis_microvolt_per_K": {"a": {"300 K": [710, 512, 316, 130], "600 K": [776, 578, 380, 183], "900 K": [804, 606, 408, 209]}, "c": {"300 K": [734, 536, 337, 138], "600 K": [773, 575, 376, 174], "900 K": [788, 590, 391, 187]}}, "conductivity_over_relaxation_time_1e18_per_ohm_m_s": {"300 K": [0.0087, 0.087, 0.85, 7.2], "600 K": [0.0062, 0.062, 0.62, 5.6], "900 K": [0.0051, 0.05, 0.5, 4.7]}, "conductivity_over_relaxation_time_by_axis_1e18_per_ohm_m_s": {"a": {"300 K": [0.0091, 0.091, 0.88, 7.2], "600 K": [0.0063, 0.063, 0.63, 5.7], "900 K": [0.0052, 0.052, 0.52, 4.8]}, "c": {"300 K": [0.0079, 0.079, 0.79, 7.2], "600 K": [0.006, 0.06, 0.6, 5.5], "900 K": [0.0047, 0.047, 0.47, 4.3]}}, "undoped_seebeck_coefficient_microvolt_per_K": {"900 K": null}, "undoped_seebeck_coefficient_with_scattering_by_density_of_states_microvolt_per_K": {"900 K": -289}, "undoped_seebeck_coefficient_by_axis_microvolt_per_K": {"a": {"900 K": 21}, "c": {"900 K": 333}}, "undoped_conductivity_over_relaxation_time_1e18_per_ohm_m_s": {"900 K": 0.00013}, "undoped_conductivity_over_relaxation_time_by_axis_1e18_per_ohm_m_s": {"a": {"900 K": 0.00014}, "c": {"900 K": 0.0001}}, "undoped_carriers_of_each_sign_per_cm3": {"900 K": 1.3e+16}, "fermi_level_below_the_valence_band_top_eV": {"300 K": [-0.15, -0.09, -0.03, 0.04], "600 K": [-0.36, -0.25, -0.13, 0.01], "900 K": [-0.59, -0.41, -0.23, -0.04]}, "conductivity_mass_in_electron_masses": {"300 K": [3.2, 3.2, 3.3, 3.9], "600 K": [4.5, 4.5, 4.6, 5.0], "900 K": [5.6, 5.6, 5.6, 6.0]}, "seebeck_mass_in_electron_masses": {"300 K": [5.7, 5.7, 5.6, 5.1], "600 K": [4.4, 4.4, 4.4, 4.0], "900 K": [3.6, 3.6, 3.5, 3.3]}, "highest_power_factor_over_relaxation_time_1e10_W_per_m_K2_s": {"300 K": 14, "600 K": 18, "900 K": 19}, "doping_at_that_power_factor_per_cm3": {"300 K": 6e+20, "600 K": 9e+20, "900 K": 1e+21}, "seebeck_coefficient_at_that_power_factor_microvolt_per_K": {"300 K": 178, "600 K": 190, "900 K": 202}, "gap_of_these_bands_eV": 1.8}, "structure": {"origin_choice": 2, "cell": {"a": 7.793, "c": 12.445}, "sites": [["Bi", "4e", 0.25, 0.25, 0.1235], ["Al", "4c", 0.25, 0.75, 0.75], ["Al", "4d", 0.25, 0.75, 0], ["Se", "16k", 0.0785, 0.5893, 0.1253]], "relaxed_in": "r²SCAN+rVV10", "starting_structure": "a calculated one from the Materials Project"}, "ground_state": {"method": "r²SCAN+rVV10", "program": "dft", "energy_above_hull_meV_per_atom": 0, "magnetic_order": "none"}, "notes_on_the_results": {"notes": ["The bands have a gap of 1.80 eV, against a gap of 2.69 eV without spin–orbit coupling.", "The sums count the calculated bands' states within 1.2 eV of the band edges, with BoltzTraP2's limit on the Fermi function's argument (fd._FD_XMAX) set to 60. For the second set, our script finds the mean squared velocity at each energy in bins of 0.005 meV, on up to eight randomly shifted k-meshes.", "BoltzTraP2 interpolated the bands from 196 k-points that symmetry leaves distinct, and misses further points near the edges by about 2 meV. The crystal's lattice planes lie up to 12.4 Å apart, so each k-point near a band edge was put on a line of 12 across the zone, at right angles to those planes. As a check, the sums were repeated with lines of half as many, and with a Fourier series that is smoother from one line to the next, each time with other random shifts. That changes the given tables of Seebeck coefficients and conductivities by 5% or less, with a coefficient's size taken as at least 86 μV/K and at most 500. Any that it changes by over 5%, or doesn't give, is null, as is an axis's coefficient wherever its conductivity is. So is any mass or power factor that rests on one, or itself changes by over 10%, or whose best doping isn't settled.", "The undoped values hang on the gap, and the coefficient above all on the assumption that electrons and holes have the same relaxation time. At 900 K they hold only for a perfect crystal, since a real one's defects can outnumber so few carriers. At 300 and 600 K so few carriers cross the gap that they aren't given.", "The highest power factor is sought among the dopings of 10¹⁷ to 10²¹ per cm³ that give the coefficient the carriers' own sign, and leave the Fermi level within 0.5 eV of the gap. At 900 K it is still rising at one of those limits.", "The remaining notes are on the crystal's structure and ground state.", "The ground state's band edges weren't searched for again with spin–orbit coupling, so its gap with that may be too wide."]}, "run_times": {"this_property": ["r²SCAN single point (28 atoms, 18 k-points): 23 s on 4 vCPUs (AMD EPYC).", "r²SCAN single point (28 atoms, 75 k-points): 14 s on 16 vCPUs (AMD EPYC).", "r²SCAN single point with band energies, 6 runs (28 atoms, 18 k-points): from 11 s (bands at 8 k-points) to 19 s (bands at 30 k-points) on 16 vCPUs (AMD EPYC), summing to 1.7 min.", "r²SCAN+SOC single point with band energies (28 atoms, 18 k-points, bands at 12 k-points): 2.9 min on 4 vCPUs (Intel Xeon Platinum 8375C).", "r²SCAN+SOC single point with band energies, 2 runs (28 atoms, 18 k-points): 1.8 min (bands at 28 k-points) and 4.5 min (bands at 68 k-points) on 16 vCPUs (Intel Xeon).", "r²SCAN+SOC single point with band energies, 2 runs (28 atoms, 18 k-points, bands at 63 k-points): 2.1 to 2.5 min each on 16 vCPUs (Intel Xeon).", "BoltzTraP2, band interpolation and Boltzmann transport, 3 runs (28 atoms, 22 bands): from 8 s (160 irreducible k-points) to 9 s (196 irreducible k-points) on 4 vCPUs (AMD EPYC), summing to 26 s.", "Together these used 3.7 vCPU-hours."]}}